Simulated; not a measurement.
{"formula": "Rb2PaCl4F2", "space_group": "C2/m", "property": "magnetic ground state among collinear orders", "method": {"name": "r²SCAN+rVV10", "program": "dft", "known_error": "On compounds of Ce, Yb and the actinides in our tests, it told rightly whether a magnet has a net moment or is an antiferromagnet in 29 of 41, and gave moments to 30 of 43 that have no magnetic order. Its competing phases and elements may have used any of our builds. Put on one zero, their energies agreed within 0.13 meV per atom in nine of ten, but about one magnetic run in fifty ended in another state."}, "notes": ["The moments are spins alone, and a site's is that within a sphere whose radius is about 0.4 of its atom's shortest bond.", "The values with spin–orbit coupling rest on a further run, with no atom moved and the spins started along c. All the others leave it out.", "Few compounds of Pa have been made, so a missing competing phase is likelier than usual.", "A partly filled 5f shell has several states in r²SCAN, and a calculation can end in one that is up to 0.1 eV per atom above the lowest, with another gap and another ranking of the magnetic orders.", "The moments on protactinium are the spins alone, without the orbital moment, which opposes the spin and is usually as large or larger. The real moments on protactinium, and their order, may be quite different, or they may vanish.", "r²SCAN puts the filled 5f levels of protactinium too high and the empty ones too low, so the real gap may be much wider than r²SCAN's, as it was by 1.5 to 2 eV in our tests of three dioxides.", "With spin–orbit coupling a gap in r²SCAN+rVV10 is usually too narrow, so it needn't be nearer the real one than the gap without."], "caution": "Some of these results are doubtful; see the notes after them.", "structure": {"cell": {"a": 11.507, "b": 7.558, "c": 5.594, "beta": 100.09}, "sites": [["Rb", "4i", 0.3358, 0, 0.683], ["Pa", "2a", 0, 0, 0], ["Cl", "8j", 0.1065, 0.2595, 0.789], ["F", "4i", 0.1441, 0, 0.2916]], "relaxed_in": "r²SCAN+rVV10", "starting_structure": "a calculated one from the Alexandria database"}, "values": {"magnetic_order": "ferromagnetic", "kind_of_order_is_decided_in_this_method": false, "net_moment_μB_per_formula_unit": 1.0, "magnetisation_T": 0.049, "site_moments_μB": {"Pa": 0.76}, "with_spin_orbit": {"sizes_of_spin_moments_μB": {"Pa": 0.71}, "net_spin_moment_μB_per_formula_unit": 0.94}, "without_it_on_the_same_k_points": {"sizes_of_spin_moments_μB": {"Pa": 0.76}, "net_spin_moment_μB_per_formula_unit": 1.0}}, "ground_state": {"method": "r²SCAN+rVV10", "program": "dft", "energy_above_hull_meV_per_atom": 18}, "notes_on_the_results": {"notes": ["The lowest orders that were compared lie within 1 meV per magnetic atom of each other, so in this method the crystal would order only below about 10 K, if at all, unless other pairs of spins couple more strongly.", "The magnetic order is undecided, since the lowest states are too close to rank with confidence. One of them has opposed spins and no net moment, and the values are for another.", "This is the lowest state found from seven collinear starts. With the full k-points, and relaxed only where that promised a gain, the best other state, in which the share of Pa–Pa pairs that are opposed is none at 5.59 Å and half at 6.88 Å, lies within 0.1 meV per Pa of it. The gap depends on the order: in r²SCAN+rVV10 and on the same k-points, another state, with opposed spins and no net moment, has a gap that is 0.06 eV wider."]}}